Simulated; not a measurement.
{"formula": "Y3RuSn2", "space_group": "Pnma", "property": "Bader charges", "method": {"name": "r²SCAN, with Bader's analysis of the density", "program": "our DFT code", "known_error": "In our tests on over 100 crystals, our DFT code's and VASP's mean charges of an element differed by 0.01 e in the median, and by about 0.3 e at most, in perchlorates, where our DFT code's match a calculation with all the electrons."}, "notes": ["Sites are numbered by element in the order of the structure's list, and are given only where an element's atoms differ by 0.05 e or more.", "A Bader charge is not an oxidation state: in a salt it's usually smaller, and in an alloy it also counts how the atoms share the space.", "Our own script averages the atoms' charges, and gives any maximum of the density on a bond between two like atoms of a non-metal or metalloid to those atoms.", "Electrons between the atoms, as in an electride, count as an atom's unless the density has a maximum there.", "The values leave out spin–orbit coupling."], "values": {"mean_charges_e": {"Y": 1.57, "Ru": -1.64, "Sn": -1.53}, "charges_of_unlike_sites_e": {"Sn1": -1.36, "Sn2": -1.7}, "mean_basin_volumes_Å3": {"Y": 17.9, "Ru": 27.2, "Sn": 37.8}}, "structure": {"cell": {"a": 12.387, "b": 4.357, "c": 11.61}, "sites": [["Y", "4c", 0.0547, 0.25, 0.1307], ["Y", "4c", 0.2423, 0.25, 0.7888], ["Y", "4c", 0.3791, 0.25, 0.0464], ["Ru", "4c", 0.1278, 0.25, 0.3682], ["Sn", "4c", 0.0018, 0.25, 0.6906], ["Sn", "4c", 0.3118, 0.25, 0.4948]], "relaxed_in": "r²SCAN", "starting_structure": "a calculated one from the Alexandria database"}, "ground_state": {"method": "r²SCAN", "program": "our DFT code", "energy_above_hull_meV_per_atom": 34, "magnetic_order": "none"}, "run_times": {"this_property": ["Our DFT code, r²SCAN single point with Bader charges (24 atoms, 144 k-points): 40 s on 16 vCPUs (Intel Xeon)."]}}